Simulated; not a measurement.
{"formula": "GdRhPt", "space_group": "Imma", "property": "Mössbauer parameters", "of": {"nucleus": "155Gd"}, "method": {"name": "r²SCAN", "program": "dft", "known_error": "In our tests its isomer shifts missed 17 measured ones by 0.02 mm/s on average, of a range of 0.7."}, "notes": ["The parameters are for atoms at rest. Velocities are for the γ ray of 86.5 keV. The coupling is eQVzz, for the ground level's tabulated quadrupole moment Q of +1270 mb (Stone, IAEA, INDC(NDS)-0833, 2021).", "The isomer shift is against a source in SmPd₃, from the density at the nucleus by a straight line that is fitted to the measured shifts of 17 sites. Thirteen of those sites are in closely related silicides, and none is in an oxide. In our tests on three metals, Vzz was 0.4 to 1.6 times the measured one.", "Spin–orbit coupling is left out, which can move the gradients at and beside Gd and Pt. In our tests it moved some heavy elements' by next to nothing, and Bi's in Bi₂Se₃ by over half.", "The gradients are those of the magnetic state, whose order, uneven filling of the orbitals or slight distortion can give a site a gradient or an asymmetry that the structure's symmetry forbids.", "Where the asymmetry is near 1, the signs and Vzz's axis say little.", "The remaining notes are on the crystal's structure and ground state.", "r²SCAN can choose the wrong magnetic order in a metal."], "caution": "Some of these results are doubtful; see the notes after them.", "values": {"sites": {"Gd": {"isomer_shift_mm_per_s": 0.28, "quadrupole_coupling_mm_per_s": -0.09, "Vzz_1e21_V_per_m2": -0.198, "asymmetry": 0.82, "Vzz_axis": "along b"}}}, "structure": {"cell": {"a": 5.371, "b": 5.368, "c": 7.607}, "sites": [["Gd", "4e", 0, 0.25, 0.6261], ["Rh", "4a", 0, 0, 0], ["Pt", "4c", 0.25, 0.25, 0.25]], "relaxed_in": "r²SCAN", "starting_structure": "a guess, made by putting other elements into another crystal's structure, and relaxing or resizing it with learned potentials"}, "ground_state": {"method": "r²SCAN", "program": "dft", "energy_above_hull_meV_per_atom": 1, "magnetic_order": "ferromagnetic"}, "notes_on_the_results": {"notes": ["At Gd, a coarser mesh of k-points changes the quadrupole coupling by 0.02 mm/s.", "No hyperfine field is given, since in our tests at Eu and Gd its contact part was 3 to 8 times the whole measured field."]}, "run_times": {"this_property": ["r²SCAN single point with electric field gradients, 2 runs (6 atoms, spin-polarised): 88 s (12×12×12 k-mesh) and 2.2 min (15×15×15 k-mesh) on 16 vCPUs (Intel Xeon)."]}}